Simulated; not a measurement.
{"formula": "Mg7Al22O40", "space_group": "Cm", "property": "pair of antisites", "of": {"defect": "Al and Mg on each other's sites", "charge": 0}, "method": {"name": "r²SCAN supercell, relaxed in a fixed cell", "program": "dft", "known_error": "It wasn't checked against measurement; in our tests larger cells changed it by up to 0.52 eV, and may change it by more where the two atoms aren't neighbours or leave their sites."}, "notes": ["Two nearby atoms of unlike elements, from among Al and Mg, were exchanged in a supercell of 207 atoms that repeats every 9.8 Å, and all atoms were relaxed in the fixed cell.", "Only the neutral defect was calculated, though in a crystal with a gap a charged one may cost less.", "An element's sites are numbered in the order in which the structure lists them.", "The remaining notes are on the crystal's structure and ground state.", "The gap in r²SCAN is typically 20 to 30% too narrow, by our tests."], "values": {"energy_to_exchange_two_nearby_atoms_eV": -0.95}, "structure": {"cell": {"a": 9.82, "b": 5.678, "c": 23.395, "beta": 98.23}, "sites": [["Mg", "2a", 0, 0, 0], ["Mg", "2a", 0.0557, 0, 0.1555], ["Mg", "2a", 0.1253, 0, 0.8774], ["Mg", "2a", 0.2491, 0, 0.7523], ["Mg", "2a", 0.4055, 0, 0.2057], ["Mg", "2a", 0.6557, 0, 0.9549], ["Mg", "2a", 0.7177, 0, 0.6749], ["Al", "2a", 0.1438, 0, 0.3868], ["Al", "2a", 0.1829, 0, 0.5999], ["Al", "2a", 0.3281, 0, 0.9783], ["Al", "2a", 0.4617, 0, 0.3589], ["Al", "2a", 0.5039, 0, 0.5732], ["Al", "2a", 0.5293, 0, 0.08], ["Al", "2a", 0.5886, 0, 0.7994], ["Al", "2a", 0.7308, 0, 0.1802], ["Al", "2a", 0.8008, 0, 0.4087], ["Al", "2a", 0.853, 0, 0.5509], ["Al", "2a", 0.918, 0, 0.774], ["Al", "2a", 0.9313, 0, 0.2822], ["Al", "4b", 0.0751, 0.2511, 0.4801], ["Al", "4b", 0.1819, 0.2521, 0.2818], ["Al", "4b", 0.2797, 0.249, 0.0797], ["Al", "4b", 0.3724, 0.2452, 0.8781], ["Al", "4b", 0.4668, 0.2542, 0.6763], ["O", "2a", 0.0531, 0, 0.7219], ["O", "2a", 0.0862, 0, 0.242], ["O", "2a", 0.1587, 0, 0.5241], ["O", "2a", 0.196, 0, 0.0334], ["O", "2a", 0.2739, 0, 0.3307], ["O", "2a", 0.2851, 0, 0.835], ["O", "2a", 0.3772, 0, 0.1233], ["O", "2a", 0.3719, 0, 0.6268], ["O", "2a", 0.4621, 0, 0.9262], ["O", "2a", 0.4906, 0, 0.4329], ["O", "2a", 0.5584, 0, 0.7213], ["O", "2a", 0.6011, 0, 0.2359], ["O", "2a", 0.6645, 0, 0.5272], ["O", "2a", 0.6827, 0, 0.0396], ["O", "2a", 0.7746, 0, 0.8254], ["O", "2a", 0.7809, 0, 0.3285], ["O", "2a", 0.862, 0, 0.1298], ["O", "2a", 0.8755, 0, 0.6279], ["O", "2a", 0.9608, 0, 0.9163], ["O", "2a", 0.9872, 0, 0.4287], ["O", "4b", 0.0106, 0.2405, 0.8244], ["O", "4b", 0.0349, 0.2359, 0.3286], ["O", "4b", 0.1037, 0.2604, 0.626], ["O", "4b", 0.1392, 0.2774, 0.1298], ["O", "4b", 0.2119, 0.2508, 0.4273], ["O", "4b", 0.2424, 0.2292, 0.9293], ["O", "4b", 0.3236, 0.2777, 0.2362], ["O", "4b", 0.3335, 0.2712, 0.7236], ["O", "4b", 0.4231, 0.2243, 0.034], ["O", "4b", 0.4352, 0.248, 0.5275]], "relaxed_in": "r²SCAN", "starting_structure": "a calculated one from the Materials Project"}, "ground_state": {"method": "r²SCAN", "program": "dft", "energy_above_hull_meV_per_atom": 41, "magnetic_order": "none"}, "notes_on_the_results": {"notes": ["The cheapest pair is Al14–Mg6 (7.74 Å), whose exchange takes −0.95 eV. Since that is below zero, the crystal is lower with some atoms exchanged than in this order.", "The mean distance to the atoms that were nearest to each site goes from 1.92 to 2.04 Å with Mg on Al14's site (6 O) and from 1.92 to 1.78 Å with Al on Mg6's site (4 O).", "The crystal's gap in r²SCAN is 4.56 eV, and the swap leaves 6.0 electrons in it, about 0.4 eV above the valence band. Further filled levels lie up to about 0.2 eV above the valence band.", "A learned potential (PET-OMat) gave DFT its first guesses, and found no other low minimum by pushing the atoms around this pair, leaving aside any in which it goes back. Also relaxed: Al4–Mg7 (7.46 Å), 0.11 eV higher; Al12–Mg6 (7.75 Å), 0.13 eV higher; Al7–Mg3 (3.37 Å), 0.31 eV higher; Al8–Mg6 (5.22 Å), 0.44 eV higher; Al1–Mg7 (7.25 Å), 0.45 eV higher; Al8–Mg3 (7.56 Å), 0.48 eV higher; Al2–Mg7 (3.33 Å), 0.51 eV higher; Al14–Mg1 (6.73 Å), 0.62 eV higher; Al7–Mg7 (3.34 Å), 0.64 eV higher; Al7–Mg6 (3.60 Å), 0.64 eV higher; Al7–Mg4 (3.36 Å), 0.67 eV higher; Al5–Mg7 (2.94 Å), 0.70 eV higher; and 42 more. Further pairs were relaxed only with that potential, which puts Al7–Mg1 (5.74 Å), Al4–Mg5 (3.55 Å), Al16–Mg4 (3.32 Å) and 37 more higher, though it can misrank them."]}, "run_times": {"this_property": ["Choice of a supercell: 2 s on 16 vCPUs (AMD EPYC).", "The learned potential PET-OMat, relaxations of a supercell with an antisite pair (207 atoms, 95 defect positions): 8.9 min on 16 vCPUs (AMD EPYC).", "r²SCAN relaxation in a fixed cell, 56 runs (207 atoms, 4 k-points): from 28 s to 2.0 min (both of those: 5 steps) on 16 vCPUs, summing to 65 min.", "r²SCAN single point, 115 runs: from 18 s (69 atoms, 12 k-points) to 3.2 min (207 atoms, 4 k-points, spin-polarised) on 16 vCPUs, summing to 3.1 h.", "Together these used 69 vCPU-hours.", "Its runs, timed or not, include those on the perfect crystal."]}}